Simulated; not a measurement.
{"formula": "SrAu10Zn2", "space_group": "Fmmm", "property": "Bader charges", "method": {"name": "r²SCAN, with Bader's analysis of the density", "program": "our DFT code", "known_error": "In our tests on over 100 crystals, our DFT code's and VASP's mean charges of an element differed by 0.01 e in the median, and by about 0.3 e at most, in perchlorates, where our DFT code's match a calculation with all the electrons."}, "notes": ["Sites are numbered by element in the order of the structure's list, and are given only where an element's atoms differ by 0.05 e or more.", "A Bader charge is not an oxidation state: in a salt it's usually smaller, and in an alloy it also counts how the atoms share the space.", "Our own script averages the atoms' charges, and gives any maximum of the density on a bond between two like atoms of a non-metal or metalloid to those atoms.", "Electrons between the atoms, as in an electride, count as an atom's unless the density has a maximum there.", "The values leave out spin–orbit coupling."], "structure": {"cell": {"a": 5.486, "b": 12.717, "c": 13.972}, "sites": [["Sr", "4a", 0, 0, 0], ["Au", "8e", 0.25, 0.25, 0], ["Au", "16m", 0, 0.1105, 0.3794], ["Au", "16m", 0, 0.166, 0.174], ["Zn", "8d", 0.25, 0, 0.25]], "relaxed_in": "r²SCAN", "starting_structure": "a calculated one from the Alexandria database"}, "values": {"mean_charges_e": {"Sr": 1.5, "Au": -0.27, "Zn": 0.61}, "charges_of_unlike_sites_e": {"Au1": -0.17, "Au2": -0.32, "Au3": -0.28}, "mean_basin_volumes_Å3": {"Sr": 17.9, "Au": 20.3, "Zn": 11.3}}, "ground_state": {"method": "r²SCAN", "program": "our DFT code", "energy_above_hull_meV_per_atom": 19, "magnetic_order": "none"}, "run_times": {"this_property": ["Our DFT code, r²SCAN single point with Bader charges (13 atoms, 384 k-points): 19 s on 16 vCPUs (AMD EPYC)."]}}